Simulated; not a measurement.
{"fragment": "BH3", "formula": "BH3", "face": "Rh(111)", "about": "Part of a network of reactions for the thermal atomic layer deposition of Rh on itself. The slab was cut from the crystal at rev-vdW-DF2's lattice (a = 3.811 Å), and is 6.6 Å thick, with its lowest 50% of atoms held. In rev-vdW-DF2's tests of this slab with Cl, CO and an adatom, a finer k-mesh than the energies' moved an energy of adsorption by up to 0.01 eV (0.6%), a wider cell (where the site was the same) by 0.04 eV (2.1%), and more held layers by 0.06 eV (3.0%), where the percentages are of those energies' mean size. The clean slab has no moment in rev-vdW-DF2, but r²SCAN+rVV10 has a magnetic state that is 3 meV an atom lower, which isn't used.", "method": "Plane-wave PAW DFT. rev-vdW-DF2 made the structures and vibrations, from starts that learned potentials proposed, and r²SCAN+rVV10, optB88-vdW and RPBE are single points on those structures. optB88-vdW is close kin to rev-vdW-DF2, so their agreement shows little, and RPBE has no dispersion, so it binds large fragments too weakly. A star marks what is adsorbed. Each fragment is alone in its cell on a clean face, where a film that grows is crowded and rough. Energies are electronic, with no zero-point energy unless they say so. The slab is Rh64, with its lowest 32 atoms held, in a cell of 1.01 nm² by 22.5 Å, with a dipole correction. Its k-mesh is 2×2 shifted for structures and 3×3 shifted for energies, which are extrapolated from a Gaussian smearing of 0.2 eV. Each energy had a search for lower electronic states. rev-vdW-DF2's also tested for a magnet, and the other methods have spin only where it found one. Free molecules and solids were relaxed in rev-vdW-DF2 too, in cells and meshes of their own, and each method has one cutoff for them and the slab. Atoms count as bonded within 1.22 times the sum of their covalent radii plus 0.1 Å, and hollows of different stacking aren't told apart. Wavenumbers are with the slab held still, so by the reduced mass the stretch of a bond to one of its atoms is too low, by up to about half where that atom is much the lighter.", "search": "The learned potential PET-MAD relaxed 32 starts, which were made by docking it at random sites. It then tried 16 changes to the lowest. Another learned potential relaxed 96 more starts. DFT relaxed 2 of the proposed structures.", "known_errors": ["Against 9 binding energies of H, O and small molecules on Ru, Rh and Ir, derived from measurements, the mean absolute error was 0.33 eV (29% of the mean size) in rev-vdW-DF2, 0.49 (43%) in r²SCAN+rVV10, 0.33 (29%) in optB88-vdW and 0.29 (25%) in RPBE. In rev-vdW-DF2, all of them were too strong. RPBE's error is mostly that of NH₃ and two alkanes, which it binds too weakly or not at all. In rev-vdW-DF2, 7 differences between them of over 0.2 eV (0.61 on average) were 25% off, and 100% had the right sign. So rev-vdW-DF2 missed our pass mark (0.2 eV and 25%, with differences under 50% off and 85% right in sign). Trends between faces are barely tested. No measured case had a halogen, a precursor or a large ligand, or was on Mo or a compound.", "A random 75 early fragments were searched again, about three times as hard and from another seed. In rev-vdW-DF2 that found a state over 0.1 eV lower (3% of a mean formation energy) in 6 of them, by at most 0.8 eV. The larger ones among them had had about 50 to 65 starts on PET-MAD, where later ones have 112."], "first_starts_that_became_something_else_on_PET-MAD": {"BH* + 2 H*": 2}, "adsorption_energy_eV": {"reaction": "BH3(g) → BH3*", "rev-vdW-DF2": -2.69, "r²SCAN+rVV10": -3.05, "optB88-vdW": -2.44, "RPBE": -2.04, "range": "1.01 eV, 40% of their mean size (0.61 eV without RPBE)", "signs": "agree"}, "desorption": {"about": "Whole, by detailed balance with an ideal gas, assuming that every collision sticks with no barrier, on 15 sites a nm². It may react sooner. The adsorbate's atoms vibrate harmonically on a rigid slab, with imaginary modes and those under 50 cm⁻¹ raised to that, which understates the entropy of what is loosely bound.", "°C": [200, 300, 400], "rev-vdW-DF2_zero_point_change_on_adsorbing_eV": 0.01, "free_energy_of_adsorption_at_10_Pa_eV": {"rev-vdW-DF2": [-1.54, -1.29, -1.05], "r²SCAN+rVV10": [-1.9, -1.65, -1.41], "optB88-vdW": [-1.3, -1.05, -0.8], "RPBE": [-0.89, -0.64, -0.4]}, "log10_rate_constant_per_s": {"rev-vdW-DF2": [-12.1, -7.1, -3.6], "r²SCAN+rVV10": [-15.9, -10.2, -6.3], "optB88-vdW": [-9.5, -4.9, -1.8], "RPBE": [-5.2, -1.3, 1.3], "range": [10.7, 8.9, 7.6], "range_without_RPBE": [6.4, 5.3, 4.5]}}, "in_rev-vdW-DF2": {"bonded": "B to 3 Rh; H to 1 Rh (×3)", "bonds_to_the_slab_Å": {"B1–Rh(s)": [2.11, 2.11, 2.11], "H2–Rh(s)": [1.81], "H3–Rh(s)": [1.8], "H4–Rh(s)": [1.81]}, "own_bonds_Å": {"B1–H2": 1.32, "B1–H3": 1.32, "B1–H4": 1.32}, "bader_charge_e": -0.06, "bader_charges_e": {"B1": 1.05, "H2": -0.37, "H3": -0.37, "H4": -0.37}, "work_function_eV": {"clean": 5.43, "with_it": 5.25}, "d_band_centre_of_the_bonded_atoms_when_clean_eV": -1.77, "largest_move_of_a_slab_atom_Å": 0.1, "wavenumbers_cm-1": "372 372 460 504 639 644 850 858 1200 1770 1826 1828", "poses_and_their_eV_above_it_on_the_structures_mesh": [["B to 3 Rh; H to 1 Rh (×3)", 0.0], ["B to 3 Rh; H to 1 Rh (×3)", 0.06]], "structure_Å": "B1 0.00 0.00 1.44; H2 1.09 -0.63 1.85; H3 -0.01 1.26 1.85; H4 -1.09 -0.62 1.85; Rh(s) -1.39 -0.80 0.08; Rh(s) 1.40 -0.81 0.08; Rh(s) 0.00 1.61 0.08"}, "run_times": ["a search for a fragment's poses with the learned potential PET-MAD (68 atoms): 117 s on 16 vCPUs (AMD EPYC).", "relaxations with a learned potential, and not DFT (68 atoms): 12 s on one shared H100.", "rev-vdW-DF2 relaxation of a slab, 3 runs (64 to 68 atoms): 27 to 75 s each on 16 vCPUs (AMD EPYC).", "rev-vdW-DF2 single point on a slab, with a search for lower electronic states, 3 runs (64 to 68 atoms): 21 to 384 s each on 16 vCPUs (AMD EPYC).", "r²SCAN+rVV10 single point on a slab, with a search for lower electronic states, 2 runs (64 to 68 atoms): 103 to 141 s each on 16 vCPUs (AMD EPYC).", "optB88-vdW single point on a slab, with a search for lower electronic states, 2 runs (64 to 68 atoms): 43 to 67 s each on 16 vCPUs (AMD EPYC).", "RPBE single point on a slab, with a search for lower electronic states, 2 runs (64 to 68 atoms): 26 to 45 s each on 16 vCPUs (AMD EPYC).", "rev-vdW-DF2 force constants of an adsorbate by finite differences in the DFT code (68 atoms): 360 s on 16 vCPUs (AMD EPYC)."]}